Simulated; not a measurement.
{"formula": "AgBi2VO6", "space_group": "R3", "property": "electric field gradients and quadrupole couplings", "method": {"name": "r²SCAN", "program": "dft", "known_error": "In our tests on 74 crystals, 83 quadrupole couplings of various elements lay typically 10% from the measured ones, and within 25% four times in five, though small ones can be far off."}, "notes": ["The gradients are for atoms at rest. Vzz is the tensor's principal value of largest size. A coupling is the size of eQVzz/h, for the isotope's tabulated quadrupole moment Q (Stone, IAEA, INDC(NDS)-0833, 2021, and for Bi arXiv:2503.19488). A site's number counts its element's sites in the structure's order. The gradients are calculated with harder PAW data than usual, which can change the gradients at elements other than Bi by about a tenth.", "Spin–orbit coupling is left out, which can move the gradients at and beside Bi. In our tests it moved some heavy elements' by next to nothing, and Bi's in Bi₂Se₃ by over half.", "The remaining notes are on the crystal's structure and ground state.", "r²SCAN puts Cu's and Ag's filled d levels too high, so such a compound's gap is typically 0.8 to 1.5 eV too narrow, and can close.", "With spin–orbit coupling a gap in r²SCAN is usually too narrow, so it needn't be nearer the real one than the gap without."], "caution": "Some of these results are doubtful; see the notes after them.", "values": {"sites": {"Ag": {"Vzz_1e21_V_per_m2": 16.2, "asymmetry": 0.0}, "Bi1": {"Vzz_1e21_V_per_m2": -57.8, "asymmetry": 0.0, "Vzz_axis": "along c", "isotope": "209Bi", "quadrupole_coupling_size_MHz": 590, "highest_NQR_line_MHz": 98.3}, "Bi2": {"Vzz_1e21_V_per_m2": 21.3, "asymmetry": 0.0, "Vzz_axis": "along c", "isotope": "209Bi", "quadrupole_coupling_size_MHz": 217, "highest_NQR_line_MHz": 36.1}, "V": {"Vzz_1e21_V_per_m2": 3.62, "asymmetry": 0.0, "isotope": "51V", "quadrupole_coupling_size_MHz": 4.55, "highest_NQR_line_MHz": 0.975}, "O1": {"Vzz_1e21_V_per_m2": 2.99, "asymmetry": 0.82, "isotope": "17O", "quadrupole_coupling_size_MHz": 1.85, "highest_NQR_line_MHz": 0.504}, "O2": {"Vzz_1e21_V_per_m2": -1.37, "asymmetry": 0.59, "isotope": "17O", "quadrupole_coupling_size_MHz": 0.847, "highest_NQR_line_MHz": 0.24}}}, "structure": {"cell": {"a": 5.808, "c": 14.346}, "sites": [["Ag", "3a", 0, 0, 0], ["Bi", "3a", 0, 0, 0.2533], ["Bi", "3a", 0, 0, 0.75], ["V", "3a", 0, 0, 0.4692], ["O", "9b", 0.0064, 0.7453, 0.3638], ["O", "9b", 0.0592, 0.2946, 0.5225]], "relaxed_in": "r²SCAN", "starting_structure": "a calculated one from the Alexandria database"}, "ground_state": {"method": "r²SCAN", "program": "dft", "energy_above_hull_meV_per_atom": 89, "magnetic_order": "none"}, "notes_on_the_results": {"notes": ["By Löwdin's projections, Bi1's p orbital along the axis of Vzz holds 0.66 electrons, and the two across it 0.51 each on average; Bi2's p orbital along the axis of Vzz holds 0.49 electrons, and the two across it 0.53 each on average. These counts move charge from anions to cations, so they compare only between sites with like neighbours, and to about 0.03 electron. In our tests an imbalance of under 0.2 electron followed the gradient poorly.", "Where the asymmetry is near 1, Vzz's sign and axis say little.", "The remaining notes are on the crystal's structure and ground state.", "By learned potentials' estimate, a mixture with Bi₃VO₇ (from OQMD, space group P-1), which is large and not calculated here, lies about 6 meV per atom below the lowest calculated mixture of competing phases. That is too little for an estimate to count, so the energy above the hull may be too low. The estimate rests on a structure that a learned potential relaxed, and DFT didn't."]}, "run_times": {"this_property": ["r²SCAN single point with electric field gradients (10 atoms, 7×7×7 k-mesh, 800 eV cutoff): 44 s on 4 vCPUs (AMD EPYC).", "r²SCAN single point (10 atoms, 7×7×7 k-mesh): 28 s on 4 vCPUs (AMD EPYC).", "Together these used 4.8 vCPU-minutes."]}}